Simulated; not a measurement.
{"material": "amorphous Y₀.₉Zn₀.₁O₁.₄₅ on GaN", "family": "amorphous insulators on GaN and silicon carbide", "design": {"channel": "GaN", "host": "Y", "guest": "Zn", "share": 0.1, "nitrogen": 0}, "what": "one periodic stack of amorphous Y₀.₉Zn₀.₁O₁.₄₅ and GaN(0001), with two interfaces", "formula": "Ga120Y38Zn4H18N120O70", "method": "Quenched from the melt with the learned potential PET-MAD, and partly relaxed in r²SCAN with the channel's inner planes held. The barriers use this stack's line-up, HSE06 edges for the channel, and dielectric-dependent PBE0 edges for the vibrating glass. The channel is two mirrored halves, whose backs are capped with hydrogen and face each other across a gap.", "check_against_measurements": {"summary": "Barriers for holes were compared with 18 photoemission values from three groups, mostly of simple oxides on GaN. A change of insulator within one group's values was 0.63 eV off, against 1.03 eV for predicting no change, but among the metal oxides alone it was hardly better than predicting no change. Barriers for electrons failed the same check (1.6 eV off, no better than no change), and oxynitrides, the interface's own dipole and the other properties are unchecked.", "properties": {"barrier for holes": {"bar": "missed, with an error in a change of 0.63 eV, where 0.5 was allowed and predicting no change gives 1.03", "least_change_taken_as_resolved": "0.65 eV"}}, "failed": {"barrier for electrons": "an error in a change of 1.63 eV, against a bar of 0.50 and 1.60 for predicting no change"}}, "known_limit": "Against 12 measured cases on GaN and SiC, ten of this method's conduction edges were within about 0.8 eV, as often high as low. MgO's was about 3 eV too low, and that of an oxide of Al and Ti 1.5 eV too high. So a change in the barrier for electrons between insulators was no better than predicting none.", "caveats": ["By our own rule, a cell is partly crystallised if its cations' strongest Bragg peak is over half a perfect crystal's. Glassy ones have 0.15 to 0.4 of it, and some lie between.", "The hybrid's gaps of these glasses can miss those of real films by about 2 eV either way. Silica's is 9.9 eV against a measured 8.9 (Afanas'ev and Stesmans, 2000), and MgO's barriers on GaN are 2.3 eV for holes and 0.1 for electrons, against a measured 1.2 and 2.8 (Supardan and colleagues, 2019)."], "quench_ps": 13.8, "partly_crystallised": false, "strongest_bragg_peak_of_the_cations": 0.272, "barriers_ev": {"electrons": 1.409, "holes": 0.852}, "r2scan_gap_at_one_k_point_ev": 2.373, "largest_force_left_ev_angstrom": 0.183, "structure_from_learned_potential": {"lattice_angstrom": [[9.567, 5.524, 0.0], [-9.567, 5.524, 0.0], [0.0, 0.0, 47.746]], "sites_fractional": [["Ga", 0.0075, 0.5045, 0.5793], ["Ga", 0.1723, 0.8364, 0.5874], ["Ga", 0.0079, 0.9982, 0.5904], ["Ga", 0.1761, 0.3296, 0.5873], ["Ga", 0.3254, 0.6526, 0.5872], ["Ga", 0.342, 0.1688, 0.5897], ["Ga", 0.5033, 0.5058, 0.5881], ["Ga", 0.6726, 0.8382, 0.5898], ["Ga", 0.4982, 0.9918, 0.5899], ["Ga", 0.6666, 0.3309, 0.5807], ["Ga", 0.8321, 0.668, 0.5893], ["Ga", 0.8434, 0.1717, 0.5918], ["N", 0.1702, 0.6709, 0.5718], ["N", 0.3401, 0.0032, 0.5744], ["N", 0.1727, 0.1612, 0.5745], ["N", 0.3355, 0.4957, 0.5726], ["N", 0.4981, 0.8257, 0.5756], ["N", 0.5046, 0.3384, 0.5737], ["N", 0.6706, 0.6711, 0.5744], ["N", 0.8416, 0.0065, 0.5759], ["N", 0.6708, 0.1637, 0.5765], ["N", 0.8356, 0.5001, 0.5744], ["N", 0.0008, 0.8302, 0.5746], ["N", 0.0062, 0.3353, 0.5746], ["Ga", 0.1696, 0.6699, 0.5316], ["Ga", 0.3346, 0.0011, 0.5339], ["Ga", 0.167, 0.1646, 0.5339], ["Ga", 0.3336, 0.4996, 0.5328], ["Ga", 0.5002, 0.832, 0.5343], ["Ga", 0.4977, 0.3338, 0.5327], ["Ga", 0.6669, 0.6678, 0.5338], ["Ga", 0.8349, 0.0003, 0.5347], ["Ga", 0.6671, 0.1633, 0.5336], ["Ga", 0.8333, 0.5021, 0.5318], ["Ga", 0.0002, 0.8337, 0.534], ["Ga", 0.0006, 0.3307, 0.5329], ["N", 0.0, 0.5, 0.5198], ["N", 0.1667, 0.8333, 0.5198], ["N", 0.0, 0.0, 0.5198], ["N", 0.1667, 0.3333, 0.5198], ["N", 0.3333, 0.6667, 0.5198], ["N", 0.3333, 0.1667, 0.5198], ["N", 0.5, 0.5, 0.5198], ["N", 0.6667, 0.8333, 0.5198], ["N", 0.5, 0.0, 0.5198], ["N", 0.6667, 0.3333, 0.5198], ["N", 0.8333, 0.6667, 0.5198], ["N", 0.8333, 0.1667, 0.5198], ["Ga", 0.0, 0.5, 0.4788], ["Ga", 0.1667, 0.8333, 0.4788], ["Ga", 0.0, 0.0, 0.4788], ["Ga", 0.1667, 0.3333, 0.4788], ["Ga", 0.3333, 0.6667, 0.4788], ["Ga", 0.3333, 0.1667, 0.4788], ["Ga", 0.5, 0.5, 0.4788], ["Ga", 0.6667, 0.8333, 0.4788], ["Ga", 0.5, 0.0, 0.4788], ["Ga", 0.6667, 0.3333, 0.4788], ["Ga", 0.8333, 0.6667, 0.4788], ["Ga", 0.8333, 0.1667, 0.4788], ["N", 0.1667, 0.6667, 0.4654], ["N", 0.3333, 1.0, 0.4654], ["N", 0.1667, 0.1667, 0.4654], ["N", 0.3333, 0.5, 0.4654], ["N", 0.5, 0.8333, 0.4654], ["N", 0.5, 0.3333, 0.4654], ["N", 0.6667, 0.6667, 0.4654], ["N", 0.8333, 1.0, 0.4654], ["N", 0.6667, 0.1667, 0.4654], ["N", 0.8333, 0.5, 0.4654], ["N", 0.0, 0.8333, 0.4654], ["N", 1.0, 0.3333, 0.4654], ["Ga", 0.1667, 0.6667, 0.4245], ["Ga", 0.3333, 1.0, 0.4245], ["Ga", 0.1667, 0.1667, 0.4245], ["Ga", 0.3333, 0.5, 0.4245], ["Ga", 0.5, 0.8333, 0.4245], ["Ga", 0.5, 0.3333, 0.4245], ["Ga", 0.6667, 0.6667, 0.4245], ["Ga", 0.8333, 1.0, 0.4245], ["Ga", 0.6667, 0.1667, 0.4245], ["Ga", 0.8333, 0.5, 0.4245], ["Ga", 0.0, 0.8333, 0.4245], ["Ga", 1.0, 0.3333, 0.4245], ["N", 0.0, 0.5, 0.411], ["N", 0.1667, 0.8333, 0.411], ["N", 0.0, 0.0, 0.411], ["N", 0.1667, 0.3333, 0.411], ["N", 0.3333, 0.6667, 0.411], ["N", 0.3333, 0.1667, 0.411], ["N", 0.5, 0.5, 0.411], ["N", 0.6667, 0.8333, 0.411], ["N", 0.5, 0.0, 0.411], ["N", 0.6667, 0.3333, 0.411], ["N", 0.8333, 0.6667, 0.411], ["N", 0.8333, 0.1667, 0.411], ["Ga", 0.0, 0.5, 0.3701], ["Ga", 0.1667, 0.8333, 0.3701], ["Ga", 0.0, 0.0, 0.3701], ["Ga", 0.1667, 0.3333, 0.3701], ["Ga", 0.3333, 0.6667, 0.3701], ["Ga", 0.3333, 0.1667, 0.3701], ["Ga", 0.5, 0.5, 0.3701], ["Ga", 0.6667, 0.8333, 0.3701], ["Ga", 0.5, 0.0, 0.3701], ["Ga", 0.6667, 0.3333, 0.3701], ["Ga", 0.8333, 0.6667, 0.3701], ["Ga", 0.8333, 0.1667, 0.3701], ["N", 0.1667, 0.6667, 0.3567], ["N", 0.3333, 1.0, 0.3567], ["N", 0.1667, 0.1667, 0.3567], ["N", 0.3333, 0.5, 0.3567], ["N", 0.5, 0.8333, 0.3567], ["N", 0.5, 0.3333, 0.3567], ["N", 0.6667, 0.6667, 0.3567], ["N", 0.8333, 1.0, 0.3567], ["N", 0.6667, 0.1667, 0.3567], ["N", 0.8333, 0.5, 0.3567], ["N", 0.0, 0.8333, 0.3567], ["N", 1.0, 0.3333, 0.3567], ["H", 0.3333, 1.0, 0.3353], ["H", 0.1667, 0.1667, 0.3353], ["H", 0.3333, 0.5, 0.3353], ["H", 0.5, 0.8333, 0.3353], ["H", 0.6667, 0.6667, 0.3353], ["H", 0.6667, 0.1667, 0.3353], ["H", 0.8333, 0.5, 0.3353], ["H", 0.0, 0.8333, 0.3353], ["H", 1.0, 0.3333, 0.3353], ["Ga", 0.0058, 0.5053, 0.9984], ["Ga", 0.1663, 0.8333, 0.0007], ["Ga", 0.0022, 0.0034, 0.9983], ["Ga", 0.1656, 0.3344, 0.9959], ["Ga", 0.3343, 0.6709, 0.9991], ["Ga", 0.3367, 0.1723, 0.9985], ["Ga", 0.5004, 0.5035, 1.0], ["Ga", 0.6712, 0.8364, 0.9998], ["Ga", 0.5005, 0.0016, 0.0073], ["Ga", 0.6692, 0.3405, 0.9997], ["Ga", 0.8343, 0.6689, 0.0072], ["Ga", 0.8305, 0.1677, 0.9986], ["N", 0.1688, 0.669, 0.0139], ["N", 0.3335, 0.0035, 0.0136], ["N", 0.1687, 0.1692, 0.0121], ["N", 0.3316, 0.5019, 0.0123], ["N", 0.5035, 0.8356, 0.014], ["N", 0.5015, 0.3368, 0.0135], ["N", 0.6673, 0.669, 0.0145], ["N", 0.8363, 0.0045, 0.013], ["N", 0.6667, 0.1715, 0.0136], ["N", 0.8383, 0.5034, 0.0139], ["N", 0.0006, 0.8374, 0.014], ["N", 0.9983, 0.3344, 0.0119], ["Ga", 0.1668, 0.6661, 0.0543], ["Ga", 0.332, 0.0011, 0.055], ["Ga", 0.167, 0.1679, 0.0532], ["Ga", 0.3319, 0.4993, 0.0534], ["Ga", 0.5001, 0.8315, 0.0551], ["Ga", 0.4998, 0.3336, 0.0541], ["Ga", 0.6651, 0.6665, 0.0554], ["Ga", 0.8344, 0.0011, 0.0538], ["Ga", 0.6689, 0.1689, 0.055], ["Ga", 0.8346, 0.499, 0.055], ["Ga", 0.0014, 0.8359, 0.0551], ["Ga", 0.0007, 0.3335, 0.0531], ["N", 0.0, 0.5, 0.0678], ["N", 0.1667, 0.8333, 0.0678], ["N", 0.0, 0.0, 0.0678], ["N", 0.1667, 0.3333, 0.0678], ["N", 0.3333, 0.6667, 0.0678], ["N", 0.3333, 0.1667, 0.0678], ["N", 0.5, 0.5, 0.0678], ["N", 0.6667, 0.8333, 0.0678], ["N", 0.5, 0.0, 0.0678], ["N", 0.6667, 0.3333, 0.0678], ["N", 0.8333, 0.6667, 0.0678], ["N", 0.8333, 0.1667, 0.0678], ["Ga", 0.0, 0.5, 0.1088], ["Ga", 0.1667, 0.8333, 0.1088], ["Ga", 0.0, 0.0, 0.1088], ["Ga", 0.1667, 0.3333, 0.1088], ["Ga", 0.3333, 0.6667, 0.1088], ["Ga", 0.3333, 0.1667, 0.1088], ["Ga", 0.5, 0.5, 0.1088], ["Ga", 0.6667, 0.8333, 0.1088], ["Ga", 0.5, 0.0, 0.1088], ["Ga", 0.6667, 0.3333, 0.1088], ["Ga", 0.8333, 0.6667, 0.1088], ["Ga", 0.8333, 0.1667, 0.1088], ["N", 0.1667, 0.6667, 0.1222], ["N", 0.3333, 1.0, 0.1222], ["N", 0.1667, 0.1667, 0.1222], ["N", 0.3333, 0.5, 0.1222], ["N", 0.5, 0.8333, 0.1222], ["N", 0.5, 0.3333, 0.1222], ["N", 0.6667, 0.6667, 0.1222], ["N", 0.8333, 1.0, 0.1222], ["N", 0.6667, 0.1667, 0.1222], ["N", 0.8333, 0.5, 0.1222], ["N", 0.0, 0.8333, 0.1222], ["N", 1.0, 0.3333, 0.1222], ["Ga", 0.1667, 0.6667, 0.1632], ["Ga", 0.3333, 1.0, 0.1632], ["Ga", 0.1667, 0.1667, 0.1632], ["Ga", 0.3333, 0.5, 0.1632], ["Ga", 0.5, 0.8333, 0.1632], ["Ga", 0.5, 0.3333, 0.1632], ["Ga", 0.6667, 0.6667, 0.1632], ["Ga", 0.8333, 1.0, 0.1632], ["Ga", 0.6667, 0.1667, 0.1632], ["Ga", 0.8333, 0.5, 0.1632], ["Ga", 0.0, 0.8333, 0.1632], ["Ga", 1.0, 0.3333, 0.1632], ["N", 0.0, 0.5, 0.1766], ["N", 0.1667, 0.8333, 0.1766], ["N", 0.0, 0.0, 0.1766], ["N", 0.1667, 0.3333, 0.1766], ["N", 0.3333, 0.6667, 0.1766], ["N", 0.3333, 0.1667, 0.1766], ["N", 0.5, 0.5, 0.1766], ["N", 0.6667, 0.8333, 0.1766], ["N", 0.5, 0.0, 0.1766], ["N", 0.6667, 0.3333, 0.1766], ["N", 0.8333, 0.6667, 0.1766], ["N", 0.8333, 0.1667, 0.1766], ["Ga", 0.0, 0.5, 0.2176], ["Ga", 0.1667, 0.8333, 0.2176], ["Ga", 0.0, 0.0, 0.2176], ["Ga", 0.1667, 0.3333, 0.2176], ["Ga", 0.3333, 0.6667, 0.2176], ["Ga", 0.3333, 0.1667, 0.2176], ["Ga", 0.5, 0.5, 0.2176], ["Ga", 0.6667, 0.8333, 0.2176], ["Ga", 0.5, 0.0, 0.2176], ["Ga", 0.6667, 0.3333, 0.2176], ["Ga", 0.8333, 0.6667, 0.2176], ["Ga", 0.8333, 0.1667, 0.2176], ["N", 0.1667, 0.6667, 0.231], ["N", 0.3333, 1.0, 0.231], ["N", 0.1667, 0.1667, 0.231], ["N", 0.3333, 0.5, 0.231], ["N", 0.5, 0.8333, 0.231], ["N", 0.5, 0.3333, 0.231], ["N", 0.6667, 0.6667, 0.231], ["N", 0.8333, 1.0, 0.231], ["N", 0.6667, 0.1667, 0.231], ["N", 0.8333, 0.5, 0.231], ["N", 0.0, 0.8333, 0.231], ["N", 1.0, 0.3333, 0.231], ["H", 0.3333, 1.0, 0.2524], ["H", 0.1667, 0.1667, 0.2524], ["H", 0.3333, 0.5, 0.2524], ["H", 0.5, 0.8333, 0.2524], ["H", 0.6667, 0.6667, 0.2524], ["H", 0.6667, 0.1667, 0.2524], ["H", 0.8333, 0.5, 0.2524], ["H", 0.0, 0.8333, 0.2524], ["H", 1.0, 0.3333, 0.2524], ["O", 0.0139, 0.5213, 0.96], ["O", 0.2465, 0.5862, 0.8184], ["Y", 0.8749, 0.7148, 0.8037], ["Y", 0.0905, 0.2605, 0.7168], ["O", 0.0763, 0.6075, 0.6664], ["O", 0.02, 0.7504, 0.8384], ["Y", 0.8355, 0.3788, 0.7943], ["Y", 0.5748, 0.3755, 0.7088], ["Y", 0.4668, 0.0064, 0.8355], ["Y", 0.6356, 0.6748, 0.6558], ["Y", 0.8344, 0.0059, 0.9369], ["O", 0.6337, 0.9706, 0.8027], ["Y", 0.5474, 0.3643, 0.8273], ["O", 0.2538, 0.6803, 0.7325], ["O", 0.7955, 0.3475, 0.8409], ["O", 0.6358, 0.2662, 0.9095], ["O", 0.3497, 0.7039, 0.9614], ["O", 0.9146, 0.0475, 0.8499], ["O", 0.16, 0.8377, 0.9634], ["O", 0.1522, 0.3425, 0.8598], ["O", 0.9997, 0.9934, 0.9597], ["Y", 0.2911, 0.5894, 0.8644], ["O", 0.7214, 0.5972, 0.7331], ["O", 0.7243, 0.246, 0.7585], ["Y", 0.4793, 0.1199, 0.6575], ["Y", 0.0026, 0.7802, 0.6499], ["Y", 0.7071, 0.8754, 0.8654], ["O", 0.6421, 0.0504, 0.8647], ["O", 0.5125, 0.6831, 0.7629], ["O", 0.1899, 0.3804, 0.6796], ["O", 0.0636, 0.7811, 0.7235], ["O", 0.3732, 0.2016, 0.6864], ["O", 0.3512, 0.9445, 0.9167], ["Y", 0.8702, 0.0186, 0.653], ["Y", 0.8508, 0.3519, 0.935], ["Y", 0.4703, 0.7571, 0.7218], ["O", 0.4896, 0.9719, 0.6279], ["O", 0.9238, 0.8855, 0.7736], ["O", 0.7369, 0.7991, 0.8197], ["Y", 0.2387, 0.1583, 0.7674], ["Zn", 0.2517, 0.9138, 0.8803], ["Y", 0.3336, 0.7746, 0.6504], ["O", 0.1069, 0.0667, 0.7276], ["O", 0.2585, 0.5776, 0.9093], ["O", 0.0868, 0.8169, 0.9042], ["O", 0.9448, 0.26, 0.8087], ["O", 0.529, 0.4902, 0.681], ["O", 0.4934, 0.5195, 0.6255], ["Y", 0.5567, 0.5119, 0.7664], ["Zn", 0.581, 0.5811, 0.88], ["O", 0.857, 0.8207, 0.679], ["O", 0.3517, 0.8523, 0.7988], ["Y", 0.4996, 0.7366, 0.8059], ["O", 0.4885, 0.7423, 0.6769], ["O", 0.4438, 0.3105, 0.7467], ["O", 0.7669, 0.7508, 0.8905], ["O", 0.0059, 0.6143, 0.7865], ["Y", 0.9043, 0.2416, 0.8582], ["Y", 0.1497, 0.1286, 0.8562], ["O", 0.1535, 0.3263, 0.9582], ["Y", 0.9105, 0.6772, 0.8789], ["O", 0.1784, 0.3162, 0.7601], ["O", 0.7941, 0.1504, 0.9604], ["O", 0.3288, 0.0807, 0.8555], ["Y", 0.868, 0.019, 0.8026], ["Y", 0.1801, 0.3705, 0.804], ["Y", 0.536, 0.0557, 0.7708], ["O", 0.1805, 0.8234, 0.6248], ["O", 0.4194, 0.4375, 0.8066], ["O", 0.3043, 0.7979, 0.8581], ["Y", 0.4955, 0.6738, 0.9358], ["Y", 0.8935, 0.823, 0.7271], ["Zn", 0.7358, 0.3714, 0.8771], ["O", 0.9141, 0.499, 0.8984], ["O", 0.3546, 0.1773, 0.9599], ["O", 0.4457, 0.4719, 0.9078], ["Y", 0.0571, 0.5807, 0.7101], ["O", 0.6959, 0.8597, 0.6278], ["O", 0.6894, 0.3652, 0.9622], ["O", 0.1759, 0.3094, 0.6248], ["O", 0.8881, 0.1047, 0.6957], ["O", 0.1412, 0.1474, 0.8093], ["O", 0.6768, 0.8299, 0.9622], ["O", 0.1655, 0.142, 0.9025], ["O", 0.819, 0.6491, 0.6274], ["Y", 0.255, 0.0075, 0.7112], ["O", 0.6321, 0.8884, 0.9109], ["O", 0.3278, 0.9259, 0.6788], ["O", 0.8793, 0.2059, 0.6297], ["O", 0.2455, 0.5919, 0.6221], ["Y", 0.7558, 0.1788, 0.7156], ["O", 0.3147, 0.0029, 0.7545], ["Y", 0.5172, 0.353, 0.9368], ["Y", 0.5639, 0.0408, 0.9074], ["Y", 0.1931, 0.7747, 0.7647], ["O", 0.5787, 0.9732, 0.7319], ["O", 0.3956, 0.2036, 0.6265], ["Y", 0.1703, 0.337, 0.9148], ["Zn", 0.1708, 0.7169, 0.825], ["O", 0.5184, 0.5195, 0.9622], ["O", 0.6717, 0.4941, 0.8624], ["O", 0.5286, 0.1816, 0.807], ["O", 0.7054, 0.497, 0.7969], ["O", 0.0126, 0.9753, 0.6288], ["O", 0.6539, 0.2509, 0.6872], ["Y", 0.1769, 0.6965, 0.9338], ["Y", 0.3481, 0.3456, 0.6544], ["O", 0.9655, 0.3669, 0.7204], ["Y", 0.1796, 0.0036, 0.9352], ["Y", 0.0779, 0.4102, 0.6463], ["O", 0.9217, 0.2213, 0.9068], ["O", 0.5072, 0.6802, 0.855]]}, "structure_after_r2scan": {"lattice_angstrom": [[9.567, 5.524, 0.0], [-9.567, 5.524, 0.0], [0.0, 0.0, 47.746]], "sites_fractional": [["Ga", 0.0076, 0.5045, 0.5805], ["Ga", 0.1661, 0.8327, 0.587], ["Ga", 0.0026, 0.9962, 0.5908], ["Ga", 0.1717, 0.3278, 0.5871], ["Ga", 0.3213, 0.6499, 0.5873], ["Ga", 0.3371, 0.1658, 0.5894], ["Ga", 0.4991, 0.5022, 0.5883], ["Ga", 0.6673, 0.8342, 0.5899], ["Ga", 0.4912, 0.9867, 0.5907], ["Ga", 0.6642, 0.329, 0.5815], ["Ga", 0.8287, 0.6655, 0.5896], ["Ga", 0.8379, 0.168, 0.5912], ["N", 0.1686, 0.6702, 0.5714], ["N", 0.3352, 1.0, 0.5745], ["N", 0.1681, 0.1588, 0.5745], ["N", 0.3322, 0.4935, 0.5726], ["N", 0.4943, 0.8234, 0.5757], ["N", 0.5015, 0.3354, 0.5739], ["N", 0.6666, 0.6679, 0.5746], ["N", 0.8366, 0.0027, 0.5759], ["N", 0.6649, 0.1599, 0.5767], ["N", 0.8339, 0.4982, 0.5748], ["N", 0.996, 0.829, 0.5746], ["N", 0.0017, 0.3329, 0.5745], ["Ga", 0.1691, 0.6695, 0.5316], ["Ga", 0.334, 0.0005, 0.534], ["Ga", 0.1664, 0.1641, 0.534], ["Ga", 0.3333, 0.4995, 0.5329], ["Ga", 0.4995, 0.8317, 0.5345], ["Ga", 0.4976, 0.3337, 0.533], ["Ga", 0.6665, 0.6675, 0.5341], ["Ga", 0.8344, 0.9998, 0.5348], ["Ga", 0.6662, 0.1628, 0.5339], ["Ga", 0.8334, 0.502, 0.5324], ["Ga", 0.9994, 0.8336, 0.5341], ["Ga", 0.0003, 0.3311, 0.5331], ["N", 0.0, 0.5, 0.5198], ["N", 0.1667, 0.8333, 0.5198], ["N", 0.0, 0.0, 0.5198], ["N", 0.1667, 0.3333, 0.5198], ["N", 0.3333, 0.6667, 0.5198], ["N", 0.3333, 0.1667, 0.5198], ["N", 0.5, 0.5, 0.5198], ["N", 0.6667, 0.8333, 0.5198], ["N", 0.5, 0.0, 0.5198], ["N", 0.6667, 0.3333, 0.5198], ["N", 0.8333, 0.6667, 0.5198], ["N", 0.8333, 0.1667, 0.5198], ["Ga", 0.0, 0.5, 0.4788], ["Ga", 0.1667, 0.8333, 0.4788], ["Ga", 0.0, 0.0, 0.4788], ["Ga", 0.1667, 0.3333, 0.4788], ["Ga", 0.3333, 0.6667, 0.4788], ["Ga", 0.3333, 0.1667, 0.4788], ["Ga", 0.5, 0.5, 0.4788], ["Ga", 0.6667, 0.8333, 0.4788], ["Ga", 0.5, 0.0, 0.4788], ["Ga", 0.6667, 0.3333, 0.4788], ["Ga", 0.8333, 0.6667, 0.4788], ["Ga", 0.8333, 0.1667, 0.4788], ["N", 0.1667, 0.6667, 0.4654], ["N", 0.3333, 1.0, 0.4654], ["N", 0.1667, 0.1667, 0.4654], ["N", 0.3333, 0.5, 0.4654], ["N", 0.5, 0.8333, 0.4654], ["N", 0.5, 0.3333, 0.4654], ["N", 0.6667, 0.6667, 0.4654], ["N", 0.8333, 1.0, 0.4654], ["N", 0.6667, 0.1667, 0.4654], ["N", 0.8333, 0.5, 0.4654], ["N", 0.0, 0.8333, 0.4654], ["N", 1.0, 0.3333, 0.4654], ["Ga", 0.1667, 0.6667, 0.4245], ["Ga", 0.3333, 1.0, 0.4245], ["Ga", 0.1667, 0.1667, 0.4245], ["Ga", 0.3333, 0.5, 0.4245], ["Ga", 0.5, 0.8333, 0.4245], ["Ga", 0.5, 0.3333, 0.4245], ["Ga", 0.6667, 0.6667, 0.4245], ["Ga", 0.8333, 1.0, 0.4245], ["Ga", 0.6667, 0.1667, 0.4245], ["Ga", 0.8333, 0.5, 0.4245], ["Ga", 0.0, 0.8333, 0.4245], ["Ga", 1.0, 0.3333, 0.4245], ["N", 0.0, 0.5, 0.411], ["N", 0.1667, 0.8333, 0.411], ["N", 0.0, 0.0, 0.411], ["N", 0.1667, 0.3333, 0.411], ["N", 0.3333, 0.6667, 0.411], ["N", 0.3333, 0.1667, 0.411], ["N", 0.5, 0.5, 0.411], ["N", 0.6667, 0.8333, 0.411], ["N", 0.5, 0.0, 0.411], ["N", 0.6667, 0.3333, 0.411], ["N", 0.8333, 0.6667, 0.411], ["N", 0.8333, 0.1667, 0.411], ["Ga", 0.0, 0.5, 0.3701], ["Ga", 0.1667, 0.8333, 0.3701], ["Ga", 0.0, 0.0, 0.3701], ["Ga", 0.1667, 0.3333, 0.3701], ["Ga", 0.3333, 0.6667, 0.3701], ["Ga", 0.3333, 0.1667, 0.3701], ["Ga", 0.5, 0.5, 0.3701], ["Ga", 0.6667, 0.8333, 0.3701], ["Ga", 0.5, 0.0, 0.3701], ["Ga", 0.6667, 0.3333, 0.3701], ["Ga", 0.8333, 0.6667, 0.3701], ["Ga", 0.8333, 0.1667, 0.3701], ["N", 0.1667, 0.6667, 0.3567], ["N", 0.3333, 1.0, 0.3567], ["N", 0.1667, 0.1667, 0.3567], ["N", 0.3333, 0.5, 0.3567], ["N", 0.5, 0.8333, 0.3567], ["N", 0.5, 0.3333, 0.3567], ["N", 0.6667, 0.6667, 0.3567], ["N", 0.8333, 1.0, 0.3567], ["N", 0.6667, 0.1667, 0.3567], ["N", 0.8333, 0.5, 0.3567], ["N", 0.0, 0.8333, 0.3567], ["N", 1.0, 0.3333, 0.3567], ["H", 0.3333, 1.0, 0.3353], ["H", 0.1667, 0.1667, 0.3353], ["H", 0.3333, 0.5, 0.3353], ["H", 0.5, 0.8333, 0.3353], ["H", 0.6667, 0.6667, 0.3353], ["H", 0.6667, 0.1667, 0.3353], ["H", 0.8333, 0.5, 0.3353], ["H", 0.0, 0.8333, 0.3353], ["H", 1.0, 0.3333, 0.3353], ["Ga", 0.0026, 0.5023, 0.9978], ["Ga", 0.1647, 0.8319, 0.001], ["Ga", 0.9989, 0.0022, 0.9992], ["Ga", 0.1648, 0.3331, 0.9962], ["Ga", 0.3351, 0.6694, 0.9974], ["Ga", 0.3319, 0.1678, 0.9983], ["Ga", 0.5011, 0.5034, 0.9991], ["Ga", 0.6737, 0.839, 0.9996], ["Ga", 0.5007, 0.0015, 0.007], ["Ga", 0.6661, 0.338, 0.9994], ["Ga", 0.8342, 0.6688, 0.0067], ["Ga", 0.8327, 0.1692, 0.9989], ["N", 0.1689, 0.6666, 0.0131], ["N", 0.333, 0.0019, 0.0136], ["N", 0.1672, 0.1681, 0.0125], ["N", 0.3328, 0.5019, 0.0118], ["N", 0.5028, 0.8344, 0.0132], ["N", 0.4981, 0.3346, 0.0129], ["N", 0.6671, 0.6692, 0.0141], ["N", 0.8353, 0.0054, 0.0138], ["N", 0.6667, 0.1712, 0.0136], ["N", 0.8358, 0.5018, 0.0135], ["N", 0.9999, 0.8365, 0.0145], ["N", 0.9997, 0.3353, 0.0123], ["Ga", 0.167, 0.6656, 0.0537], ["Ga", 0.3319, 0.001, 0.0549], ["Ga", 0.1669, 0.1679, 0.0533], ["Ga", 0.3321, 0.4994, 0.053], ["Ga", 0.4998, 0.8311, 0.0546], ["Ga", 0.4991, 0.3334, 0.0537], ["Ga", 0.665, 0.6665, 0.055], ["Ga", 0.8341, 0.0013, 0.0541], ["Ga", 0.6689, 0.1689, 0.0548], ["Ga", 0.8344, 0.4989, 0.0547], ["Ga", 0.001, 0.8355, 0.0552], ["Ga", 0.001, 0.3338, 0.0532], ["N", 0.0, 0.5, 0.0678], ["N", 0.1667, 0.8333, 0.0678], ["N", 0.0, 0.0, 0.0678], ["N", 0.1667, 0.3333, 0.0678], ["N", 0.3333, 0.6667, 0.0678], ["N", 0.3333, 0.1667, 0.0678], ["N", 0.5, 0.5, 0.0678], ["N", 0.6667, 0.8333, 0.0678], ["N", 0.5, 0.0, 0.0678], ["N", 0.6667, 0.3333, 0.0678], ["N", 0.8333, 0.6667, 0.0678], ["N", 0.8333, 0.1667, 0.0678], ["Ga", 0.0, 0.5, 0.1088], ["Ga", 0.1667, 0.8333, 0.1088], ["Ga", 0.0, 0.0, 0.1088], ["Ga", 0.1667, 0.3333, 0.1088], ["Ga", 0.3333, 0.6667, 0.1088], ["Ga", 0.3333, 0.1667, 0.1088], ["Ga", 0.5, 0.5, 0.1088], ["Ga", 0.6667, 0.8333, 0.1088], ["Ga", 0.5, 0.0, 0.1088], ["Ga", 0.6667, 0.3333, 0.1088], ["Ga", 0.8333, 0.6667, 0.1088], ["Ga", 0.8333, 0.1667, 0.1088], ["N", 0.1667, 0.6667, 0.1222], ["N", 0.3333, 1.0, 0.1222], ["N", 0.1667, 0.1667, 0.1222], ["N", 0.3333, 0.5, 0.1222], ["N", 0.5, 0.8333, 0.1222], ["N", 0.5, 0.3333, 0.1222], ["N", 0.6667, 0.6667, 0.1222], ["N", 0.8333, 1.0, 0.1222], ["N", 0.6667, 0.1667, 0.1222], ["N", 0.8333, 0.5, 0.1222], ["N", 0.0, 0.8333, 0.1222], ["N", 1.0, 0.3333, 0.1222], ["Ga", 0.1667, 0.6667, 0.1632], ["Ga", 0.3333, 1.0, 0.1632], ["Ga", 0.1667, 0.1667, 0.1632], ["Ga", 0.3333, 0.5, 0.1632], ["Ga", 0.5, 0.8333, 0.1632], ["Ga", 0.5, 0.3333, 0.1632], ["Ga", 0.6667, 0.6667, 0.1632], ["Ga", 0.8333, 1.0, 0.1632], ["Ga", 0.6667, 0.1667, 0.1632], ["Ga", 0.8333, 0.5, 0.1632], ["Ga", 0.0, 0.8333, 0.1632], ["Ga", 1.0, 0.3333, 0.1632], ["N", 0.0, 0.5, 0.1766], ["N", 0.1667, 0.8333, 0.1766], ["N", 0.0, 0.0, 0.1766], ["N", 0.1667, 0.3333, 0.1766], ["N", 0.3333, 0.6667, 0.1766], ["N", 0.3333, 0.1667, 0.1766], ["N", 0.5, 0.5, 0.1766], ["N", 0.6667, 0.8333, 0.1766], ["N", 0.5, 0.0, 0.1766], ["N", 0.6667, 0.3333, 0.1766], ["N", 0.8333, 0.6667, 0.1766], ["N", 0.8333, 0.1667, 0.1766], ["Ga", 0.0, 0.5, 0.2176], ["Ga", 0.1667, 0.8333, 0.2176], ["Ga", 0.0, 0.0, 0.2176], ["Ga", 0.1667, 0.3333, 0.2176], ["Ga", 0.3333, 0.6667, 0.2176], ["Ga", 0.3333, 0.1667, 0.2176], ["Ga", 0.5, 0.5, 0.2176], ["Ga", 0.6667, 0.8333, 0.2176], ["Ga", 0.5, 0.0, 0.2176], ["Ga", 0.6667, 0.3333, 0.2176], ["Ga", 0.8333, 0.6667, 0.2176], ["Ga", 0.8333, 0.1667, 0.2176], ["N", 0.1667, 0.6667, 0.231], ["N", 0.3333, 1.0, 0.231], ["N", 0.1667, 0.1667, 0.231], ["N", 0.3333, 0.5, 0.231], ["N", 0.5, 0.8333, 0.231], ["N", 0.5, 0.3333, 0.231], ["N", 0.6667, 0.6667, 0.231], ["N", 0.8333, 1.0, 0.231], ["N", 0.6667, 0.1667, 0.231], ["N", 0.8333, 0.5, 0.231], ["N", 0.0, 0.8333, 0.231], ["N", 1.0, 0.3333, 0.231], ["H", 0.3333, 1.0, 0.2524], ["H", 0.1667, 0.1667, 0.2524], ["H", 0.3333, 0.5, 0.2524], ["H", 0.5, 0.8333, 0.2524], ["H", 0.6667, 0.6667, 0.2524], ["H", 0.6667, 0.1667, 0.2524], ["H", 0.8333, 0.5, 0.2524], ["H", 0.0, 0.8333, 0.2524], ["H", 1.0, 0.3333, 0.2524], ["O", 0.9985, 0.5102, 0.9595], ["O", 0.233, 0.5591, 0.8146], ["Y", 0.8234, 0.7, 0.8056], ["Y", 0.0598, 0.2278, 0.7177], ["O", 0.069, 0.5904, 0.6667], ["O", 0.9484, 0.744, 0.8438], ["Y", 0.8133, 0.3666, 0.7937], ["Y", 0.553, 0.3629, 0.7078], ["Y", 0.388, 0.969, 0.8354], ["Y", 0.615, 0.666, 0.6563], ["Y", 0.8473, 0.0283, 0.9341], ["O", 0.616, 0.9631, 0.7986], ["Y", 0.5233, 0.3392, 0.8262], ["O", 0.2367, 0.6664, 0.7338], ["O", 0.7279, 0.3053, 0.8386], ["O", 0.5967, 0.2436, 0.9093], ["O", 0.3534, 0.6958, 0.9592], ["O", 0.8613, 0.0304, 0.8517], ["O", 0.1506, 0.8306, 0.9639], ["O", 0.1145, 0.3182, 0.8585], ["O", 0.9881, 0.9882, 0.9614], ["Y", 0.2387, 0.5628, 0.8609], ["O", 0.6889, 0.5701, 0.7326], ["O", 0.6925, 0.2343, 0.7604], ["Y", 0.4503, 0.1014, 0.6581], ["Y", 0.9914, 0.7838, 0.6508], ["Y", 0.6567, 0.8518, 0.8665], ["O", 0.5542, 0.9869, 0.863], ["O", 0.4872, 0.6639, 0.7629], ["O", 0.1579, 0.349, 0.68], ["O", 0.0318, 0.7455, 0.727], ["O", 0.3516, 0.19, 0.6864], ["O", 0.3097, 0.9051, 0.9144], ["Y", 0.8508, 0.0095, 0.6539], ["Y", 0.8305, 0.3458, 0.9337], ["Y", 0.4514, 0.7465, 0.722], ["O", 0.466, 0.9576, 0.6283], ["O", 0.8672, 0.8562, 0.7735], ["O", 0.6918, 0.7812, 0.8221], ["Y", 0.2536, 0.1549, 0.7768], ["Zn", 0.1836, 0.867, 0.8815], ["Y", 0.3038, 0.758, 0.6511], ["O", 0.0551, 0.0222, 0.7205], ["O", 0.1942, 0.5448, 0.9054], ["O", 0.033, 0.7903, 0.9082], ["O", 0.9163, 0.2514, 0.8095], ["O", 0.504, 0.4808, 0.6813], ["O", 0.4808, 0.5094, 0.6255], ["Y", 0.5276, 0.4902, 0.7649], ["Zn", 0.5113, 0.5378, 0.8791], ["O", 0.8296, 0.8057, 0.6789], ["O", 0.3352, 0.8362, 0.7972], ["Y", 0.4662, 0.7286, 0.8041], ["O", 0.4627, 0.7307, 0.6772], ["O", 0.4202, 0.287, 0.7454], ["O", 0.6792, 0.7021, 0.8978], ["O", 0.981, 0.6106, 0.7934], ["Y", 0.876, 0.2327, 0.8579], ["Y", 0.0933, 0.0953, 0.858], ["O", 0.1536, 0.3226, 0.9586], ["Y", 0.8475, 0.6575, 0.8842], ["O", 0.1433, 0.2668, 0.7612], ["O", 0.8061, 0.162, 0.961], ["O", 0.2632, 0.041, 0.8598], ["Y", 0.8332, 0.0023, 0.8026], ["Y", 0.1471, 0.3403, 0.8034], ["Y", 0.5048, 0.0382, 0.7712], ["O", 0.1571, 0.8076, 0.6241], ["O", 0.3728, 0.3681, 0.8022], ["O", 0.219, 0.7539, 0.8546], ["Y", 0.5305, 0.6913, 0.9354], ["Y", 0.8688, 0.8012, 0.727], ["Zn", 0.6897, 0.3485, 0.8761], ["O", 0.8632, 0.4773, 0.8954], ["O", 0.3357, 0.1602, 0.9595], ["O", 0.3888, 0.4191, 0.9078], ["Y", 0.044, 0.5628, 0.7102], ["O", 0.6818, 0.8518, 0.628], ["O", 0.6716, 0.352, 0.9617], ["O", 0.1649, 0.3028, 0.6243], ["O", 0.8519, 0.0909, 0.696], ["O", 0.0896, 0.1096, 0.8121], ["O", 0.6875, 0.8396, 0.9621], ["O", 0.0734, 0.0981, 0.9059], ["O", 0.8121, 0.6464, 0.6275], ["Y", 0.2316, 0.0025, 0.7127], ["O", 0.6337, 0.9094, 0.9121], ["O", 0.2789, 0.9075, 0.6779], ["O", 0.8669, 0.197, 0.6293], ["O", 0.229, 0.5825, 0.6211], ["Y", 0.7301, 0.1687, 0.7167], ["O", 0.2754, 0.9798, 0.7568], ["Y", 0.494, 0.3377, 0.937], ["Y", 0.5241, 0.0216, 0.9059], ["Y", 0.1662, 0.755, 0.7655], ["O", 0.5424, 0.9638, 0.7312], ["O", 0.3812, 0.1944, 0.6266], ["Y", 0.1555, 0.3318, 0.9151], ["Zn", 0.0771, 0.682, 0.8277], ["O", 0.5252, 0.5214, 0.9612], ["O", 0.6263, 0.4744, 0.8623], ["O", 0.4315, 0.1368, 0.8055], ["O", 0.6745, 0.478, 0.7964], ["O", 0.9985, 0.9712, 0.6293], ["O", 0.6287, 0.234, 0.6871], ["Y", 0.1715, 0.686, 0.9349], ["Y", 0.3294, 0.3334, 0.6545], ["O", 0.9448, 0.351, 0.7237], ["Y", 0.1487, 0.985, 0.9355], ["Y", 0.0615, 0.3959, 0.6461], ["O", 0.8912, 0.22, 0.9052], ["O", 0.4579, 0.6565, 0.8569]]}, "definitions": "The barrier for holes is the channel's valence edge less the insulator's, and that for electrons is the insulator's conduction edge less the channel's. By our own rule, the glass's valence edge passes over one filled level for every 20 anions, which in oxides usually puts it 0.2 to 0.7 eV under the highest, and with nitrogen can put it further. Its conduction edge passes over up to as many empty levels that are spread over fewer than ten atoms.", "run_times": ["r²SCAN and HSE06 on the channel's crystal (4 atoms): 11 s on 16 vCPUs (Intel Xeon).", "melt, quench and vibrations of the glass with PET-MAD, 6 runs (98 atoms): 1,544 to 2,130 s each on 4 vCPUs (AMD EPYC).", "r²SCAN relaxation of the glass in the DFT code, 6 runs (98 atoms): 142 to 667 s each on 16 vCPUs (Intel Xeon).", "levels of the glass in the DFT code, once with HSE06 and twice with dielectric-dependent PBE0, 6 runs (98 atoms): 354 to 741 s each on 16 vCPUs (Intel Xeon).", "melt and quench of the insulator on the channel with PET-MAD, 10 runs (280 atoms): 936 to 2,673 s each on 16 vCPUs (AMD EPYC, Intel Xeon).", "r²SCAN relaxation of the stack in the DFT code, 10 runs (370 atoms): 285 to 1,100 s each on 16 vCPUs (Intel Xeon)."]}